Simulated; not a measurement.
{"material": "Ru(0001) on BeO(11−20) (wurtzite structure)", "family": "metal films on oxides and halides", "design": {"metal": "Ru(0001)", "substrate": "BeO(11-20)"}, "interface": "Ru(0001) on BeO(11−20) (wurtzite structure)", "metal_structure": "hcp", "model": "A clean film on a clean face, at 0 K. It is strained to a common cell with at least six of its atoms to a layer, and never to a smaller one or a multiple of that, even where the two lattices match, so it usually meets the face at many different sites. The work of adhesion is the work to part them, or twice the metal's surface energy if that is less. The contact angle follows from it by the Young–Dupré equation.", "method": "r²SCAN+rVV10 with PAW at 450 eV, in the DFT code. The learned potential PET-MAD searched for the face's reconstruction and the film's placing, and DFT relaxed the lowest that it found, with the ceramic's lower half held and the film's outer layers rigid. There is no dipole correction. Each material's crystal and surface energy, and an insulator's band edges, were calculated once beforehand, and aren't among this design's timed runs.", "check_against_measurements": {"summary": "The work of adhesion was compared with published wetting, mostly read at second hand (Harding 1970, Ogino 1973, Li 1992, Gladkikh 2015, and others). Nearly all is of liquid drops, whose works were divided by 0.78, the median ratio of the liquids' measured tensions to the calculated surface energies. On 46 pairs, changes were 0.73 J/m² off, against 0.84 for predicting none, but changes of substrate alone were no better than predicting none, and Fe, Co and Ni on silica came out about 1 J/m² too low. So the least change is supported only for a change of metal. A single contact angle, fitted to all pairs, does better, at 0.60. Pairs that reacted in the laboratory were left out, though some are allowed here, such as Ti on MgO. The angle was not scored, and the height and the barrier are unchecked. Three pairs that were found later, on Y₂O₃ and BaTiO₃, were missed by 0.4 to 0.6 J/m², and leave those figures nearly as they are. Only 16 of the listed crystals were compared, so the rest are unchecked, as are films of Sb, Bi and compounds.", "properties": {"work of adhesion": {"bar": "missed, with an error in a change of 0.73 J/m² where at most 0.45 was allowed, and 73% of signs right where 80% were needed", "least_change_taken_as_resolved": "0.8 J/m²"}}, "failed": {"a work of adhesion's change between two substrates": "an error in a change of 0.68 J/m², against a bar of 0.45 and 0.60 for predicting no change"}}, "work_of_adhesion_J_per_m2": 0.92, "work_to_part_J_per_m2": 0.92, "work_to_part_before_sides_relax_J_per_m2": 1.34, "work_to_part_by_PET_MAD_J_per_m2": 0.53, "given_back_as_sides_relax_J_per_m2": {"film": 0.15, "ceramic": 0.27}, "contact_angle_degrees": 136, "metal_surface_energy_J_per_m2": 3.24, "ceramic_surface_energy_mean_of_both_faces_J_per_m2": 1.84, "first_layer_above_highest_ceramic_atom_angstrom": 2.25, "first_layer_to_nearest_ceramic_atom": {"Ru–Be": {"least_angstrom": 2.46, "mean_angstrom": 2.66, "film_atoms": 10, "film_atoms_near_the_least": 8, "near_means_within_angstrom": 0.35}, "Ru–O": {"least_angstrom": 2.23, "mean_angstrom": 2.59, "film_atoms": 10, "film_atoms_near_the_least": 6, "near_means_within_angstrom": 0.35}}, "in_the_top_angstrom_of_a_cell_of_the_bare_face": "2 O and 2 Be", "area_angstrom2": 60.9, "film_principal_strains": [-0.0033, -0.029], "angle_as_laid_between_film_shortest_in_plane_bond_and_face_shortest_repeat_degrees": 0.0, "k_mesh": [6, 2, 1], "electron_barrier_with_HSE06_edges_eV": 5.32, "ceramic_HSE06_gap_on_its_mesh_eV": 9.63, "barrier_range_over_the_middle_atoms_eV": 0.28, "barrier_definition": "The bulk's HSE06 conduction edge, lined up on the electrostatic potential at the slab's middle atoms, less the slab's r²SCAN+rVV10 Fermi level. The range is the span of those atoms' line-ups. That span is between single sites of a thin, relaxed slab, and isn't the mean's error. In 173 test designs the innermost atoms alone moved the mean by at most about 0.25 eV.", "bulk_HSE06_and_r2SCAN_edges_seconds_on_16_CPUs": 11, "structure_relaxed_by_PET_MAD": {"cell_angstrom": [[-4.653, 0.0, 0.0], [0.0, -13.087, 0.0], [0.0, 0.0, 27.671]], "elements": ["Be", "Be", "Be", "O", "O", "O", "Be", "Be", "Be", "O", "O", "O", "Be", "Be", "Be", "Be", "Be", "Be", "O", "O", "O", "O", "O", "O", "Be", "Be", "Be", "O", "O", "O", "Be", "Be", "Be", "O", "O", "O", "Be", "Be", "Be", "Be", "Be", "Be", "O", "O", "O", "O", "O", "O", "Be", "Be", "Be", "Be", "Be", "Be", "O", "O", "O", "O", "O", "O", "Be", "Be", "Be", "O", "O", "O", "Be", "Be", "Be", "O", "O", "O", "Be", "Be", "Be", "Be", "Be", "Be", "O", "O", "O", "O", "O", "O", "Ru", "Ru", "Ru", "Ru", "Ru", "Ru", "Ru", "Ru", "Ru", "Ru", "Ru", "Ru", "Ru", "Ru", "Ru", "Ru", "Ru", "Ru", "Ru", "Ru", "Ru", "Ru", "Ru", "Ru", "Ru", "Ru", "Ru", "Ru", "Ru", "Ru", "Ru", "Ru", "Ru", "Ru", "Ru", "Ru", "Ru", "Ru", "Ru", "Ru"], "positions_angstrom": [[-1.718, -6.655, 5.68], [-1.718, -2.292, 5.68], [-1.718, -11.017, 5.68], [-1.571, -8.158, 5.5], [-1.571, -3.795, 5.5], [-1.571, -12.52, 5.5], [-2.934, -4.474, 5.682], [-2.934, -0.111, 5.682], [-2.934, -8.836, 5.682], [-3.082, -5.976, 5.502], [-3.082, -1.614, 5.502], [-3.082, -10.339, 5.502], [-0.76, -4.362, 6.768], [-0.76, -0.0, 6.768], [-0.76, -8.725, 6.768], [-3.893, -6.544, 6.768], [-3.893, -2.181, 6.768], [-3.893, -10.906, 6.768], [-0.779, -6.011, 6.8], [-0.779, -1.648, 6.8], [-0.779, -10.373, 6.8], [-3.874, -8.192, 6.801], [-3.874, -3.83, 6.801], [-3.874, -12.554, 6.801], [-1.554, -6.552, 8.177], [-1.554, -2.189, 8.177], [-1.554, -10.914, 8.177], [-1.545, -8.197, 8.163], [-1.545, -3.835, 8.163], [-1.545, -12.56, 8.163], [-3.098, -4.371, 8.178], [-3.098, -0.008, 8.178], [-3.098, -8.733, 8.178], [-3.108, -6.016, 8.164], [-3.108, -1.654, 8.164], [-3.108, -10.379, 8.164], [-0.776, -4.368, 9.509], [-0.776, -0.005, 9.509], [-0.776, -8.73, 9.509], [-3.878, -6.549, 9.509], [-3.878, -2.186, 9.509], [-3.878, -10.911, 9.509], [-0.776, -6.015, 9.509], [-0.776, -1.653, 9.509], [-0.776, -10.378, 9.509], [-3.878, -8.196, 9.509], [-3.878, -3.834, 9.509], [-3.878, -12.559, 9.509], [-3.096, -4.37, 10.83], [-3.094, -0.011, 10.828], [-3.106, -8.731, 10.834], [-1.559, -6.553, 10.829], [-1.546, -2.187, 10.837], [-1.559, -10.914, 10.829], [-3.109, -6.013, 10.875], [-3.098, -1.651, 10.865], [-3.111, -10.376, 10.869], [-1.555, -8.193, 10.861], [-1.543, -3.833, 10.87], [-1.544, -12.558, 10.874], [-3.902, -6.54, 12.229], [-3.878, -2.186, 12.208], [-3.911, -10.924, 12.201], [-3.894, -8.178, 12.228], [-3.874, -3.819, 12.21], [-3.869, -12.56, 12.224], [-0.747, -4.381, 12.204], [-0.749, 0.007, 12.229], [-0.774, -8.733, 12.2], [-0.783, -6.019, 12.226], [-0.758, -1.634, 12.232], [-0.783, -10.363, 12.205], [-3.005, -4.38, 13.424], [-2.98, -0.071, 13.414], [-3.058, -8.801, 13.445], [-1.666, -6.624, 13.419], [-1.596, -2.256, 13.453], [-1.656, -10.912, 13.427], [-3.092, -5.941, 13.521], [-3.057, -1.649, 13.512], [-3.128, -10.357, 13.485], [-1.592, -8.207, 13.503], [-1.539, -3.814, 13.483], [-1.558, -12.471, 13.517], [-3.525, -10.452, 15.658], [-5.841, -9.079, 15.701], [-3.526, -13.081, 15.881], [-5.834, -11.84, 15.71], [-3.519, -15.638, 15.712], [-5.813, -14.368, 15.866], [-3.508, -18.371, 15.72], [-5.848, -16.998, 15.664], [-3.515, -20.908, 15.866], [-5.808, -19.618, 15.887], [-4.315, -11.735, 17.838], [-6.629, -10.452, 17.77], [-4.305, -14.402, 17.916], [-6.631, -13.053, 17.929], [-4.305, -16.999, 17.769], [-6.636, -15.711, 17.836], [-4.301, -19.597, 17.94], [-6.636, -18.28, 17.85], [-4.315, -9.165, 17.824], [-6.627, -20.942, 17.915], [-3.518, -10.452, 20.043], [-5.845, -9.144, 20.043], [-3.518, -13.07, 20.043], [-5.845, -11.761, 20.043], [-3.518, -15.687, 20.043], [-5.845, -14.379, 20.043], [-3.518, -18.305, 20.043], [-5.845, -16.996, 20.043], [-3.518, -20.922, 20.043], [-5.845, -19.614, 20.043], [-4.293, -11.761, 22.171], [-6.62, -10.452, 22.171], [-4.293, -14.379, 22.171], [-6.62, -13.07, 22.171], [-4.293, -16.996, 22.171], [-6.62, -15.687, 22.171], [-4.293, -19.614, 22.171], [-6.62, -18.305, 22.171], [-4.293, -9.144, 22.171], [-6.62, -20.922, 22.171]]}, "structure_relaxed_by_DFT": {"cell_angstrom": [[-4.653, 0.0, 0.0], [0.0, -13.087, 0.0], [0.0, 0.0, 27.671]], "elements": ["Be", "Be", "Be", "O", "O", "O", "Be", "Be", "Be", "O", "O", "O", "Be", "Be", "Be", "Be", "Be", "Be", "O", "O", "O", "O", "O", "O", "Be", "Be", "Be", "O", "O", "O", "Be", "Be", "Be", "O", "O", "O", "Be", "Be", "Be", "Be", "Be", "Be", "O", "O", "O", "O", "O", "O", "Be", "Be", "Be", "Be", "Be", "Be", "O", "O", "O", "O", "O", "O", "Be", "Be", "Be", "O", "O", "O", "Be", "Be", "Be", "O", "O", "O", "Be", "Be", "Be", "Be", "Be", "Be", "O", "O", "O", "O", "O", "O", "Ru", "Ru", "Ru", "Ru", "Ru", "Ru", "Ru", "Ru", "Ru", "Ru", "Ru", "Ru", "Ru", "Ru", "Ru", "Ru", "Ru", "Ru", "Ru", "Ru", "Ru", "Ru", "Ru", "Ru", "Ru", "Ru", "Ru", "Ru", "Ru", "Ru", "Ru", "Ru", "Ru", "Ru", "Ru", "Ru", "Ru", "Ru", "Ru", "Ru"], "positions_angstrom": [[-1.718, -6.655, 5.68], [-1.718, -2.292, 5.68], [-1.718, -11.017, 5.68], [-1.571, -8.158, 5.5], [-1.571, -3.795, 5.5], [-1.571, -12.52, 5.5], [-2.934, -4.474, 5.682], [-2.934, -0.111, 5.682], [-2.934, -8.836, 5.682], [-3.082, -5.976, 5.502], [-3.082, -1.614, 5.502], [-3.082, -10.339, 5.502], [-0.76, -4.362, 6.768], [-0.76, 0.0, 6.768], [-0.76, -8.725, 6.768], [-3.893, -6.544, 6.768], [-3.893, -2.181, 6.768], [-3.893, -10.906, 6.768], [-0.779, -6.011, 6.8], [-0.779, -1.648, 6.8], [-0.779, -10.373, 6.8], [-3.874, -8.192, 6.801], [-3.874, -3.83, 6.801], [-3.874, -12.554, 6.801], [-1.554, -6.552, 8.177], [-1.554, -2.189, 8.177], [-1.554, -10.914, 8.177], [-1.545, -8.197, 8.163], [-1.545, -3.835, 8.163], [-1.545, -12.56, 8.163], [-3.098, -4.371, 8.178], [-3.098, -0.008, 8.178], [-3.098, -8.733, 8.178], [-3.108, -6.016, 8.164], [-3.108, -1.654, 8.164], [-3.108, -10.379, 8.164], [-0.776, -4.368, 9.509], [-0.776, -0.005, 9.509], [-0.776, -8.73, 9.509], [-3.878, -6.549, 9.509], [-3.878, -2.186, 9.509], [-3.878, -10.911, 9.509], [-0.776, -6.015, 9.509], [-0.776, -1.653, 9.509], [-0.776, -10.378, 9.509], [-3.878, -8.196, 9.509], [-3.878, -3.834, 9.509], [-3.878, -12.559, 9.509], [-3.094, -4.373, 10.84], [-3.095, -0.011, 10.847], [-3.105, -8.731, 10.851], [-1.558, -6.555, 10.847], [-1.547, -2.188, 10.853], [-1.559, -10.917, 10.839], [-3.109, -6.019, 10.858], [-3.098, -1.656, 10.851], [-3.11, -10.382, 10.854], [-1.555, -8.199, 10.847], [-1.542, -3.838, 10.855], [-1.544, -12.563, 10.858], [-3.902, -6.548, 12.235], [-3.877, -2.192, 12.212], [-3.907, -10.933, 12.208], [-3.896, -8.189, 12.215], [-3.874, -3.829, 12.193], [-3.871, -12.571, 12.215], [-0.746, -4.391, 12.209], [-0.751, -0.002, 12.235], [-0.774, -8.738, 12.205], [-0.782, -6.028, 12.216], [-0.756, -1.644, 12.219], [-0.778, -10.373, 12.188], [-3.001, -4.39, 13.409], [-3.01, -0.073, 13.458], [-3.067, -8.8, 13.454], [-1.641, -6.626, 13.459], [-1.585, -2.258, 13.459], [-1.65, -10.926, 13.408], [-3.08, -5.943, 13.495], [-3.047, -1.667, 13.488], [-3.112, -10.358, 13.469], [-1.602, -8.218, 13.475], [-1.542, -3.815, 13.468], [-1.574, -12.479, 13.49], [-3.52, -10.431, 15.66], [-5.84, -9.051, 15.68], [-3.542, -13.039, 15.866], [-5.832, -11.811, 15.705], [-3.52, -15.601, 15.682], [-5.818, -14.336, 15.825], [-3.51, -18.354, 15.709], [-5.848, -16.974, 15.668], [-3.53, -20.882, 15.827], [-5.806, -19.578, 15.867], [-4.316, -11.717, 17.836], [-6.645, -10.424, 17.783], [-4.316, -14.368, 17.87], [-6.644, -13.045, 17.899], [-4.307, -16.969, 17.764], [-6.644, -15.671, 17.821], [-4.317, -19.585, 17.91], [-6.637, -18.27, 17.847], [-4.318, -9.131, 17.805], [-6.634, -20.899, 17.874], [-3.533, -10.429, 19.992], [-5.86, -9.12, 19.992], [-3.533, -13.046, 19.992], [-5.86, -11.737, 19.992], [-3.533, -15.664, 19.992], [-5.86, -14.355, 19.992], [-3.533, -18.281, 19.992], [-5.86, -16.972, 19.992], [-3.533, -20.898, 19.992], [-5.86, -19.59, 19.992], [-4.308, -11.737, 22.12], [-6.635, -10.429, 22.12], [-4.308, -14.355, 22.12], [-6.635, -13.046, 22.12], [-4.308, -16.972, 22.12], [-6.635, -15.664, 22.12], [-4.308, -19.59, 22.12], [-6.635, -18.281, 22.12], [-4.308, -9.12, 22.12], [-6.635, -20.898, 22.12]]}, "run_times": ["search of a film's placings with PET-MAD (124 atoms): 67 s on 16 vCPUs (AMD EPYC).", "r²SCAN+rVV10 relaxation of a slab, 5 runs (40 to 124 atoms): 34 to 291 s each on 16 vCPUs (AMD EPYC, Intel Xeon).", "r²SCAN+rVV10 levels of a slab (124 atoms): 54 s on 16 vCPUs (AMD EPYC)."]}